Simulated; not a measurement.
{"series": "Core levels after adsorption of the compounds MH3 on bare α-Al₂O₃(0001)", "what_changes": "the central atom M", "about": "These values are gathered from the members' own records, and the series may have further members that aren't given here. A pair of members is compared in the methods that have both. The methods disagree on it if two put it in opposite orders, each by more than any stated margin, and it's otherwise too close to tell if one is within that margin. Signs are counted likewise. A percentage is null where the mean size is within the margin. Agreement between methods doesn't show that they're right.", "quantities": [{"quantity": "shift of the named atom's line from the free molecule's, in eV", "methods_and_checks": ["Plane-wave PAW DFT in VASP 6.6.1, as the difference of total energies with and without a core hole, corrected on a surface for the hole's periodic images. Each functional takes the same structure, which r²SCAN+rVV10 in our DFT code relaxed, mostly from a learned potential's proposal. Each element's binding energies are tied to one measured line, so the functionals' agreement on their size shows little, and it's their changes between members that test them. The runs have a frozen core, and on our test molecules r²SCAN's 2p shifts of Al, Si, P and S were on average 6 to 7% larger than all-electron PySCF's, by up to 0.6 eV, and some metals' were off by as large a share or more. A small shift whose initial- and final-state parts nearly cancel can be off by a larger one. A member with unlike atoms of an element gives the sort that its note names. Unless the quantity names an element, that atom can be of another element from one member to the next, as the one that binds comes first. Outside metals each face has its own zero, its vacuum level, so a change of binding energy between faces includes that of their potentials, and spectra wouldn't show it as it stands. Members can differ in their site and coverage, and their own records have the known errors."], "members": [{"member": "BH3", "note": "1s of B in BH3, bonded to 3 H, and to O of the surface; counted from free BH3's B bonded to 3 H; its sort is unchecked against measurements", "r²SCAN": -3.09, "HSE06": -3.1, "PBEsol": -3.28}, {"member": "PH3", "note": "2p3/2 of P in PH3, bonded to 3 H, and to Al of the surface; counted from free PH3's P bonded to 3 H; its sort is unchecked against measurements", "r²SCAN": 0.72, "HSE06": 0.78, "PBEsol": 0.61}, {"member": "AsH3", "note": "3d5/2 of As in AsH3, bonded to 3 H, and to Al of the surface; counted from free AsH3's As bonded to 3 H; its sort is unchecked against measurements", "r²SCAN": 0.54, "HSE06": 0.59, "PBEsol": 0.45}], "agreement": {"margin": 0.1, "all methods": {"on_each_member's_sign": {"agree": 3, "disagree": 0}, "on_each_pair's_order": {"agree": 3, "disagree": 0}}, "HSE06 against r²SCAN": {"on_each_member's_sign": {"agree": 3, "disagree": 0}, "on_each_pair's_order": {"agree": 3, "disagree": 0}, "mean_difference": 0.0333, "mean_absolute_difference_as_percent_of_the_mean_size": 2.8, "mean_absolute_difference_in_changes_between_members_as_percent_of_their_mean_size": 1.8}, "PBEsol against r²SCAN": {"on_each_member's_sign": {"agree": 3, "disagree": 0}, "on_each_pair's_order": {"agree": 3, "disagree": 0}, "mean_difference": -0.13, "mean_absolute_difference_as_percent_of_the_mean_size": 9.0, "mean_absolute_difference_in_changes_between_members_as_percent_of_their_mean_size": 2.6}}}, {"quantity": "shift from the substrate's own line, of a surface atom that the species has changed, in eV", "methods_and_checks": ["Plane-wave PAW DFT in VASP 6.6.1, as the difference of total energies with and without a core hole, corrected on a surface for the hole's periodic images. Each functional takes the same structure, which r²SCAN+rVV10 in our DFT code relaxed, mostly from a learned potential's proposal. Each element's binding energies are tied to one measured line, so the functionals' agreement on their size shows little, and it's their changes between members that test them. The runs have a frozen core, and on our test molecules r²SCAN's 2p shifts of Al, Si, P and S were on average 6 to 7% larger than all-electron PySCF's, by up to 0.6 eV, and some metals' were off by as large a share or more. A small shift whose initial- and final-state parts nearly cancel can be off by a larger one. A member with unlike atoms of an element gives the sort that its note names. Unless the quantity names an element, that atom can be of another element from one member to the next, as the one that binds comes first. Outside metals each face has its own zero, its vacuum level, so a change of binding energy between faces includes that of their potentials, and spectra wouldn't show it as it stands. Members can differ in their site and coverage, and their own records have the known errors."], "members": [{"member": "BH3", "note": "1s of surface O bonded to 3 Al, and to B of the species; its sort is unchecked against measurements", "r²SCAN": 1.53, "HSE06": 1.55, "PBEsol": 1.5}, {"member": "PH3", "note": "2p3/2 of surface Al bonded to 3 O, and to P of the species; its sort is unchecked against measurements", "r²SCAN": -0.24, "HSE06": -0.18, "PBEsol": -0.11}, {"member": "AsH3", "note": "2p3/2 of surface Al bonded to 3 O, and to As of the species; its sort is unchecked against measurements", "r²SCAN": -0.19, "HSE06": -0.14, "PBEsol": -0.07}], "agreement": {"margin": 0.1, "all methods": {"on_each_member's_sign": {"agree": 2, "disagree": 0, "too_close_to_tell": 1}, "on_each_pair's_order": {"agree": 2, "disagree": 0, "too_close_to_tell": 1}}, "HSE06 against r²SCAN": {"on_each_member's_sign": {"agree": 3, "disagree": 0}, "on_each_pair's_order": {"agree": 2, "disagree": 0, "too_close_to_tell": 1}, "mean_difference": 0.0433, "mean_absolute_difference_as_percent_of_the_mean_size": 6.6, "mean_absolute_difference_in_changes_between_members_as_percent_of_their_mean_size": 2.3}, "PBEsol against r²SCAN": {"on_each_member's_sign": {"agree": 2, "disagree": 0, "too_close_to_tell": 1}, "on_each_pair's_order": {"agree": 2, "disagree": 0, "too_close_to_tell": 1}, "mean_difference": 0.0733, "mean_absolute_difference_as_percent_of_the_mean_size": 14.3, "mean_absolute_difference_in_changes_between_members_as_percent_of_their_mean_size": 9.0}}}]}